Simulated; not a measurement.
{"formula": "Ca2SiB2O7", "space_group": "P-42_1m", "property": "point defect", "of": {"defect": "Ge on B's site"}, "method": {"name": "r²SCAN supercell at one k-point, searched from several starting structures in PBEsol, relaxed in VASP, given its energies by single points in our DFT code, corrected for its size, and set against HSE06's band edges", "program": "VASP 6.6.1 for the supercells' structures, with our DFT code for their energies, our DFT code for the band edges and the permittivity, and pydefect 0.10.1 for the correction", "known_error": "Twenty donors' levels were 0.15 eV from measured ones on average, but the seven deeper than 0.1 eV were 0.4 off and the worst 1.4; formation energies were 0.5 eV off for Schottky and Frenkel pairs, nearly all in halides, and a like calculation of neutral oxygen vacancies was 0.8 eV off. All those tests but the oxygen vacancies' had VASP's energies for the supercells, and not our DFT code's. The cells weren't relaxed again in our DFT code, which would usually change the energies only slightly. A capture's relaxation and emission peak are more sensitive to that."}, "notes": ["Charges from +1 to −3 were calculated, in a supercell of 96 atoms whose images lie 10.0 Å apart. There, at one mean-value k-point, away from Γ, VASP relaxed 20 defect structures with PBEsol, and then, with r²SCAN, the best at each charge that the defect held. A relaxation stops, often at its first step in the second functional, once it is predicted to gain under 4 meV more in the first or 8 meV in the second, and that gain is counted. One that runs out of steps may have up to 50 meV left. The size correction (after Kumagai and Oba) uses a static permittivity of 7.6 to 9.4 by axis.", "The remaining notes are on the crystal's structure and ground state.", "The gap in r²SCAN is typically 20 to 30% too narrow, by our tests."], "caution": "Some of these results are doubtful; see the notes after them.", "structure": {"cell": {"a": 7.103, "c": 4.806}, "sites": [["Ca", "4e", 0.1604, 0.6604, 0.4895], ["Si", "2a", 0, 0, 0], ["B", "4e", 0.3671, 0.8671, 0.0381], ["O", "2c", 0, 0.5, 0.8413], ["O", "4e", 0.3559, 0.8559, 0.7513], ["O", "8f", 0.0788, 0.1763, 0.813]], "relaxed_in": "r²SCAN", "starting_structure": "a measured one from the Crystallography Open Database"}, "values": {"host_band_gap_eV": 7.72, "stable_charges": [1, -1, -3], "transition_levels": [{"charges": "+1/-1", "above_valence_band_eV": 4.45, "below_conduction_band_eV": 3.27}, {"charges": "-1/-3", "above_valence_band_eV": 6.05, "below_conduction_band_eV": 1.67}], "formation_energy_with_fermi_level_at_valence_band_top_eV": {"+1": -2.07, "0": 2.75, "-1": 6.84, "-2": 13.05, "-3": 18.94}, "formation_energy_with_fermi_level_in_mid_gap_eV": 1.79, "growth_for_these_energies": {"favours_the_defect": "most", "chemical_potentials_from_elements_at_0_K_eV": {"Ge": 0.0, "B": -2.45}, "in_equilibrium_with": ["elemental Ge", "solid CaSiO₃ from the Materials Project", "solid Ca₂GeB₂O₇ (structure by analogy)", "solid CaSi₂B₂O₈ from the Materials Project"]}, "capture_of_a_carrier": {"charge_before": -1, "captures": "hole", "zero_phonon_line_eV": 4.08, "relaxation_energy_eV": 1.87, "mean_phonon_energy_meV": 59, "huang_rhys_factor": null, "classical_barrier_to_nonradiative_capture_eV": null, "emission_peak_if_radiative_eV": 2.22, "emission_width_at_300_K_eV": 0.87}}, "ground_state": {"method": "r²SCAN", "program": "our DFT code", "energy_above_hull_meV_per_atom": 0, "magnetic_order": "none"}, "notes_on_the_results": {"notes": ["Aligned by the mean electrostatic potential, HSE06's valence-band top lies 0.83 eV below r²SCAN's, and its conduction-band bottom 0.28 eV above r²SCAN's, whose gap is 6.62 eV with the supercell's settings. Unless it is said below, a deep level stays put while those edges move, so its depth changes by that edge's shift.", "The formation energies and levels are from single points in our DFT code with r²SCAN, at the same k-point, on the structures that VASP relaxed: the perfect cell's and the defect's at charges of +1, 0, −1, −2 and −3. The elements' energies are our DFT code's too, as the chemical potentials are. The structures, the spins, the orbitals that decide which states count and the relaxation that follows a capture are VASP's. So are r²SCAN's own gap and band edges above, and the energy by which the perfect crystal traps a carrier, which therefore compares only roughly with the energies here.", "The level (+1/−1) takes more than one electron at once (negative U), and there the charge 0 lies 0.37 eV higher. The level (−1/−3) takes more than one electron at once (negative U), and there the charge −2 lies 0.16 eV higher.", "At a charge of +1, it has 4 O at 1.69 to 1.79 Å, where B had 4 O at 1.38 to 1.58 Å. At a charge of −1, it has 3 O at 1.76 to 1.95 Å, where B had 4 O at 1.38 to 1.58 Å (of which 1 O is now 2.57 Å away), and lies 0.4 Å off the site, and one O atom has moved 1.1 Å away from the defect's site. At a charge of −3, it has 2 O at 1.79 to 1.93 Å, where B had 4 O at 1.38 to 1.58 Å (of which 2 O are now 2.77 Å away), and lies 0.5 Å off the site, and 2 O atoms have moved 1.1 to 1.2 Å away from the defect's site.", "At a charge of −1 the defect can capture a hole from the valence-band top, which frees 4.08 eV. The atoms then move, by 4.4 amu^½ Å in mass-weighted distance, and give 1.87 eV to phonons, so the emission peaks at 2.22 eV. Of that relaxation, 0.42 eV is the correction for the cell's size, mostly for the ions' polarisation beyond it. The motion and its forces are only those within the cell. By the forces that set off that motion, the phonons' mean energy is 59 meV. That makes the band 0.78 eV wide at half its height in the cold, and 0.87 eV at 300 K. The classical barrier to capture and the Huang–Rhys factor are too sensitive to the small forces that were left on the initial structure to be given. Any error in HSE06's gap passes into these energies. This capture is at the level (0/−1), 4.08 eV above the valence-band top and 3.64 eV below the conduction-band bottom. That isn't among the levels above, since the state at a charge of 0 misses being stable by 0.37 eV where it comes nearest. In that state, with one unpaired electron and 92% of the atoms' spin on one Ge and three O, it has 4 O at 1.76 to 1.95 Å, where B had 4 O at 1.38 to 1.58 Å, and lies 0.3 Å off the site. Stiff modes rule the phonons' mean energy, so a Huang–Rhys factor made from it would be a lower bound. The hole is taken from its band's edge, though by this method it first traps itself in this crystal, by 1.10 eV, which would lower the zero-phonon line by as much. In our tests in GaN, this method's emission peaks were 0.15 to 0.9 eV too low.", "O₂ is taken as no richer than at 1000 K and 1 bar, and all else is at 0 K. With the Fermi level less than 2.07 eV above the valence-band top, or less than 1.41 eV below the conduction-band bottom, its energy is below zero, so it would form until it had pushed the Fermi level back. The supercell's shape and volume were held, and the strain around this Ge reaches its images, so the formation energies may be too high or too low.", "The size correction reaches 1.5 eV, so the energy at a charge of −3 is less sure. Only the nearest neighbours are listed, so longer bonds may be left out. HSE06 often makes so wide a gap too narrow, by a few tenths of an eV or, in the widest, by over 2 eV, so levels may lie further from one edge or both than is given, and one just inside the true gap may be missed. The edges' error also passes into the formation energies of charged states, and of those with a shallow or localised carrier."]}, "run_times": {"this_property": ["Our DFT code, r²SCAN single point (24 atoms, 48 k-points): 16 s on 4 vCPUs (Intel Xeon).", "Our DFT code, HSE06 single point with band energies (24 atoms, 36 k-points, bands at 1 k-point): 24 s on 16 vCPUs (AMD EPYC).", "Our DFT code, r²SCAN single point with band energies (24 atoms, 108 k-points, bands at 4 k-points): 21 s on 4 vCPUs (Intel Xeon).", "Our DFT code, r²SCAN DFPT Γ-point phonons, permittivity and Born charges with their ground state (24 atoms, 48 k-points, further k-points of its own for the field's response): 52 s on 16 vCPUs (AMD EPYC).", "pydefect, finite-size charge corrections, 22 runs: 1 to 2 s each on 4 vCPUs (AMD EPYC), summing to 32 s.", "Our DFT code, r²SCAN single point, 6 runs (96 atoms, 1 k-point): from 24 s (charged cell) to 1.9 min (spin-polarised) on 4 vCPUs (Intel Xeon), summing to 4.5 min.", "Its runs, timed or not, include those on the perfect crystal, and any on an element, but not those behind its hull of competing phases."]}}